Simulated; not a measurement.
{"formula": "BaAl2(P2O7)2", "space_group": "P-1", "property": "refractive index and optical absorption", "method": {"name": "r²SCAN by independent particles, moved to HSE06's gap, without excitons, local fields, phonons or spin–orbit coupling", "program": "dft", "known_error": "In our tests on 54 crystals with direct gaps over 1.2 eV, it missed the refractive index measured below the gap by 3% on average, while Abbe numbers were about a quarter too high, and absorption near the edge was often only half the measured."}, "notes": ["The onsets share the error of HSE06's gap. In our tests on 19 crystals other than halides to which it gave over 6 eV, HSE06 missed the measured gap, mostly an edge of absorption, by 0.65 eV on average, and was usually too narrow.", "The remaining notes are on the crystal's structure and ground state.", "The gap in r²SCAN is typically 20 to 30% too narrow, by our tests."], "structure": {"cell": {"a": 6.041, "b": 6.088, "c": 7.778, "alpha": 96.59, "beta": 102.3, "gamma": 104.67}, "sites": [["Ba", "1a", 0, 0, 0], ["Al", "2i", 0.3775, 0.6907, 0.2293], ["P", "2i", 0.1808, 0.4648, 0.8073], ["P", "2i", 0.4881, 0.2444, 0.3372], ["O", "2i", 0.0747, 0.6762, 0.2627], ["O", "2i", 0.2259, 0.6382, 0.9772], ["O", "2i", 0.2464, 0.6144, 0.6593], ["O", "2i", 0.3238, 0.3692, 0.2371], ["O", "2i", 0.3328, 0.3001, 0.8288], ["O", "2i", 0.4293, 0.0077, 0.2225], ["O", "2i", 0.4789, 0.2409, 0.5271]], "relaxed_in": "r²SCAN", "starting_structure": "a guess, made by putting other elements into another crystal's structure, and relaxing or resizing it with learned potentials"}, "values": {"refractive_index_at_long_wavelengths": 1.59, "electronic_permittivity": 2.53, "refractive_index_at_589_nm": 1.6, "refractive_index_at_589_nm_by_polarisation": {"at 39° from c": 1.59, "at 30° from b": 1.61, "at 60° from a": 1.61}, "birefringence_at_long_wavelengths": 0.021, "birefringence_at_589_nm": 0.022, "abbe_number": 87, "onset_of_direct_absorption_at_1_per_μm_eV": 8.24, "onset_above_band_gap_eV": 0.76, "onset_of_direct_absorption_at_10_per_μm_eV": 9.1, "direct_absorption_at_589_nm_per_μm": 0, "efficiency_of_an_ideal_solar_cell_0.5_μm_thick_by_direct_absorption_percent": 0.0}, "ground_state": {"method": "r²SCAN", "program": "dft", "energy_above_hull_meV_per_atom": 0, "magnetic_order": "none"}, "notes_on_the_results": {"notes": ["Every transition is moved up by 1.14 eV, which makes the least direct gap 7.56 eV, as in HSE06. The band gap in HSE06 is 7.48 eV, and without phonons nothing is absorbed between the two.", "The transition across r²SCAN's least direct gap, at Γ, is forbidden or nearly so: its Kane energy 2|p|²/m is under 0.01 eV. The first transition at that point whose mean Kane energy is 1 eV or more lies 1.44 eV higher.", "Direct absorption that is under 1 per μm, but can still matter in a thick piece, begins at the least direct gap of 7.56 eV.", "Some polarisation reaches 1 per μm at 8.00 eV, and at 8.42 eV all of them do, a spread of 0.42 eV. The first polarisation lies at 19° from b and the last at 41° from a, 83° apart.", "Up to 15 eV, the mean ε₂, smoothed, has a peak of 3.2 at 12.1 eV."]}, "run_times": {"this_property": ["HSE06 single point with band energies (21 atoms, 18 k-points, bands at 7 k-points): 16 s on 16 vCPUs (AMD EPYC).", "r²SCAN single point with independent-particle optics, 2 runs (21 atoms, 75 k-points): 12 s (1 k-point for the optics, 47 empty bands) and 2.8 min (69 empty bands) on 16 vCPUs (AMD EPYC).", "Together these used 51 vCPU-minutes."]}}